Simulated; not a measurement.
{"material": "amorphous Si₈₅B₁₅ at 2.456 g/cm³", "family": "covalent amorphous films", "design": {"base": "Si", "second": "B", "second_percent": 15, "third": null, "third_percent": 0, "fourth": null, "fourth_percent": 0, "packing": 105}, "nominal_atomic_percent": {"B": 15.0, "Si": 85.0}, "method": "Learned potentials (NEPs) cooled 6 melts of about 100 atoms (starting temperature 2300 to 2600 K) at 5.1 to 360 K/ps, at the design's density. Of several coolings of each, the amorphous one of lowest energy was annealed by the learned potential PET-MAD. The amorphous ones were 6 from NEP89. r²SCAN+rVV10 then relaxed each glass's atoms at 0 K. Springs hindered gas molecules from forming while it was hot, and where there is Si they also hinder any O from bonding to C or H. The density is an input. So fast a quench leaves far more dangling bonds than a real film has, and the composition may really crystallise or unmix. VASP then calculated the cells in r²SCAN+rVV10 at one k-point, without spin. A cell counts as relaxed if no force is over 0.15 eV/Å. A learned potential proposes how the ions follow a strain or a field, and directions in which it slides are pinned. That can leave one cell's modulus a fifth too high. The moduli are Voigt's averages, an upper bound. Neighbours are counted within 0.4 Å of the sum of their covalent radii but not across four-membered rings, and their means are over the atoms other than hydrogen. The mean bond length averages each kind of bond's median, and leaves out bonds to hydrogen. The formation energy is from the elements' crystals and molecules, whose runs had their own cutoff and k-meshes, with no correction. The electrons' responses are plain r²SCAN's. The spectrum is of independent electrons on a finer mesh, with the empty bands raised by HSE06's shift. The index is at 633 nm, from ε∞ in a finite field, with that spectrum's dispersion. A defect's absorption can pull a cell's index below √ε∞.", "check_against_measurements": {"summary": "Against measurements on deposited films, at their measured densities, this method's mean error, and its root-mean-square error in a change, were: Young's modulus 15% high and 31% (9 cases, and 4 with no value); index 31% high and 76% (10 cases, and 7 with no value); dielectric constant κ 4% low and 23% (13 cases, and 1 with no value). Over amorphous materials of all sorts, they were 1% high and 2% for 50 bond lengths, and 1% high and 13% for 53 coordination numbers. The index did no better than predicting no change. No formation energy or thermal conductivity was compared.", "properties": {"Young's modulus": {"bar": "missed, with an error in a change of 31%, against a bar of 22% and 143% for predicting no change", "least_change_taken_as_resolved": "37%"}, "dielectric constant κ": {"bar": "missed, with an error in a change of 23%, against a bar of 15% and 40% for predicting no change", "least_change_taken_as_resolved": "27%"}, "mean bond length": {"bar": "missed, with an error in a change of 2.7% among films, against a bar of 2% and 22% for predicting no change", "least_change_taken_as_resolved": "4%"}, "mean coordination number": {"bar": "missed, with an error in a change of 13% (15% among films), against a bar of 10% and 69% for predicting no change", "least_change_taken_as_resolved": "17%"}}, "failed": {"refractive index": "an error in a change of 76%, against a bar of 3.5% and 18% for predicting no change"}}, "density_g_per_cm3": {"mean": 2.456, "standard_error": 0.0, "cells": 6}, "youngs_modulus_gpa": {"mean": 125.732, "standard_error": 6.38, "cells": 6}, "mean_coordination": {"mean": 4.14, "standard_error": 0.028, "cells": 6}, "mean_bond_length_angstrom": {"mean": 2.247, "standard_error": 0.005, "cells": 6}, "formation_energy_ev_per_atom": {"mean": 0.308, "standard_error": 0.014, "cells": 6}, "pressure_gpa": {"mean": 1.774, "standard_error": 0.395, "cells": 6}, "reuss_lower_bound_on_youngs_modulus_gpa": 118.41, "neighbours": {"B": {"B": {"number": 1.711, "median_distance_angstrom": 1.76}, "Si": {"number": 2.822, "median_distance_angstrom": 2.032}}, "Si": {"B": {"number": 0.496, "median_distance_angstrom": 2.032}, "Si": {"number": 3.574, "median_distance_angstrom": 2.348}}}, "notes_on_the_results": {"remarks": ["Cell 1 gave no response to a field. Its gap in r²SCAN is under 0.25 eV, which is too narrow for a finite field.", "Cell 2 gave no response to a field. Its gap in r²SCAN is under 0.25 eV, which is too narrow for a finite field.", "Cell 3 gave no response to a field. Its ε∞ was very uneven or far too large, as a level in the gap can make it, and is left out.", "Cell 4 gave no response to a field. Its gap in r²SCAN is under 0.25 eV, which is too narrow for a finite field.", "HSE06's highest filled and lowest empty levels at Γ, which may be a defect's, lie 0.24, 0.21, 0.39, 0.18 eV apart in the cells. It puts the six levels on each side of the gap 0.28 eV further apart, on average, than r²SCAN does."]}, "run_times": ["melt and quenches on learned NEPs in LAMMPS, and an anneal on PET-MAD-S 1.6, 6 runs (97 to 104 atoms): 2,936 to 3,270 s each on 4 vCPUs (AMD EPYC).", "r²SCAN+rVV10 relaxation in VASP, 6 runs (97 to 104 atoms): 278 to 747 s each on 16 vCPUs (AMD EPYC, Intel Xeon).", "r²SCAN response to a field in VASP, with no result, 3 runs: 47 to 69 s each on 16 vCPUs (AMD EPYC).", "r²SCAN+rVV10 elastic constants in VASP, 6 runs (97 to 104 atoms): 420 to 972 s each on 16 vCPUs (AMD EPYC, Intel Xeon).", "HSE06 levels in VASP, 4 runs (97 to 104 atoms): 70 to 106 s each on 16 vCPUs (AMD EPYC, Intel Xeon).", "r²SCAN optical spectrum in VASP, 4 runs (97 to 104 atoms): 251 to 472 s each on 16 vCPUs (AMD EPYC, Intel Xeon).", "r²SCAN response to a field in VASP (104 atoms): 1,487 s on 16 vCPUs (Intel Xeon).", "r²SCAN+rVV10 force constants in VASP (104 atoms): 502 s on 16 vCPUs (Intel Xeon)."]}